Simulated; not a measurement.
{"formula": "Y2WO3(SeO3)3", "space_group": "P-1", "property": "relaxed structure and formation energy", "method": {"name": "r²SCAN", "program": "dft", "known_error": "On oxides and halides in our tests, it missed measured formation enthalpies by 0.07 eV per atom and volumes by 1% on average. Its competing phases and elements may have used any of our builds. Put on one zero, their energies agreed within 0.13 meV per atom in nine of ten, but about one magnetic run in fifty ended in another state."}, "notes": ["A learned potential took the relaxation's first steps, and DFT finished it. No distortion of lower symmetry was looked for, except any that an order of spins or orbitals brings, so the crystal may be unstable against one.", "The values with spin–orbit coupling rest on a further run, with no atom moved. All the others leave it out.", "The hull is built from a list of measured and predicted phases of these elements, in the same method. Most of those were relaxed by a learned potential and then loosely by DFT, which in a few left the potential's cell as it was.", "In our tests the cohesive energies of 22 transition metals missed by 0.4 eV per atom on average, and a compound carries its elements' errors in proportion.", "A label such as Y1 counts that element's sites, in the structure's order.", "Our list of phases has no other structure of this formula, so none was compared.", "In a wide-gap oxide of Ti, V, Nb, Ta, Mo or W, the gap in r²SCAN is typically 0 to 15% below the measured edge of absorption, by our tests."], "structure": {"cell": {"a": 6.518, "b": 7.101, "c": 10.737, "alpha": 84.99, "beta": 73.38, "gamma": 86.36}, "sites": [["Y", "2i", 0.2062, 0.1824, 0.1668], ["Y", "2i", 0.2681, 0.3615, 0.4918], ["W", "2i", 0.2765, 0.1043, 0.7929], ["Se", "2i", 0.2025, 0.6603, 0.2167], ["Se", "2i", 0.2105, 0.8588, 0.5071], ["Se", "2i", 0.3416, 0.6346, 0.8574], ["O", "2i", 0.0412, 0.1918, 0.3927], ["O", "2i", 0.0571, 0.8728, 0.1965], ["O", "2i", 0.0818, 0.6007, 0.3819], ["O", "2i", 0.1006, 0.4998, 0.1485], ["O", "2i", 0.1773, 0.8286, 0.8196], ["O", "2i", 0.2144, 0.1648, 0.9552], ["O", "2i", 0.2807, 0.0372, 0.5849], ["O", "2i", 0.3079, 0.3256, 0.7001], ["O", "2i", 0.3572, 0.6624, 0.5414], ["O", "2i", 0.4275, 0.3483, 0.2703], ["O", "2i", 0.4473, 0.7258, 0.9626], ["O", "2i", 0.452, 0.9778, 0.2328]], "relaxed_in": "r²SCAN", "before_relaxation": {"source": "a guess, made by putting other elements into another crystal's structure, and relaxing or resizing it with learned potentials", "space_group": "P-1", "cell": {"a": 6.519, "b": 7.103, "c": 10.76, "alpha": 84.87, "beta": 73.28, "gamma": 86.41}, "sites": [["Y", "2i", 0.2065, 0.1804, 0.1669], ["Y", "2i", 0.2671, 0.3613, 0.4922], ["W", "2i", 0.2751, 0.1072, 0.7937], ["Se", "2i", 0.2033, 0.6583, 0.2163], ["Se", "2i", 0.2123, 0.8601, 0.5073], ["Se", "2i", 0.3413, 0.6375, 0.8569], ["O", "2i", 0.0406, 0.1899, 0.3928], ["O", "2i", 0.0583, 0.8706, 0.1957], ["O", "2i", 0.0824, 0.5995, 0.3819], ["O", "2i", 0.1006, 0.4976, 0.1484], ["O", "2i", 0.177, 0.831, 0.82], ["O", "2i", 0.211, 0.1681, 0.9555], ["O", "2i", 0.2819, 0.0391, 0.5847], ["O", "2i", 0.3086, 0.3278, 0.7], ["O", "2i", 0.3574, 0.6626, 0.5419], ["O", "2i", 0.4271, 0.344, 0.2711], ["O", "2i", 0.4476, 0.7284, 0.9621], ["O", "2i", 0.4537, 0.9733, 0.2303]]}}, "values": {"formation_energy_eV_per_atom": -2.109, "energy_above_hull_meV_per_atom": 0, "cohesive_energy_eV_per_atom": 5.32, "band_gap_eV": 3.77, "gap_is_direct": false, "least_direct_gap_eV": 3.82, "density_g_per_cm3": 5.54, "volume_Å3_per_atom": 13.17, "magnetic_order": "none", "formation_energy_with_spin_orbit_eV_per_atom": -2.104, "band_gap_with_spin_orbit_eV": 3.73, "least_direct_gap_with_spin_orbit_eV": 3.78, "dimensions_of_bonding": 3, "is_polar": false, "nearest_neighbours_Å": {"Se–O": 1.67, "W–O": 1.76, "Y–O": 2.27}, "neighbours": {"Y1 and Y2": "8 O at 2.27 to 2.47 Å", "W": "6 O (3 at 1.76 to 1.78 and 3 at 2.07 to 2.32 Å) [WO₆ octahedron, uneven bonds, angles 75 to 104°]", "Se1, Se2 and Se3": "3 O at 1.67 to 1.78 Å [SeO₃ trigonal pyramid]", "O1, O3, O9 and O10": "1 Se at 1.71 to 1.75 Å and 2 Y at 2.31 to 2.47 Å", "O2, O5 and O7": "1 Se at 1.73 to 1.78 Å, 1 W at 2.07 to 2.32 Å and 1 Y at 2.42 to 2.47 Å", "O4 and O11": "1 Se at 1.67 Å and 1 Y at 2.32 to 2.39 Å", "O6, O8 and O12": "1 W at 1.76 to 1.78 Å and 1 Y at 2.27 to 2.32 Å"}, "shortest_distances_of_other_pairs_Å": {"Y–W": 3.58, "Y–Y": 3.76}, "lowest_mixture_of_other_formulas": [{"formula": "Y2(SeO3)3", "space_group": "P-1", "share_of_atoms": 0.778, "formation_energy_eV_per_atom": -2.039, "structure_is_by_analogy": true}, {"formula": "WO3", "space_group": "Pbcn", "share_of_atoms": 0.222, "formation_energy_eV_per_atom": -2.313, "structure_is_from": "the Materials Project"}], "energy_above_that_mixture_meV_per_atom": -9}, "notes_on_the_results": {"notes": ["Through its 8 O, Y1 shares edges with 1 Y, 1 W and 1 Se, and corners with 2 W and 4 Se. Through its 8 O, Y2 shares edges with 3 Y and 1 W, and corners with 7 Se. Through its 6 O, W shares edges with 2 Y, and corners with 2 Y and 3 Se. Through its 3 O, Se1 shares corners with 4 Y and 1 W. Through its 3 O, Se2 shares corners with 5 Y and 1 W. Through its 3 O, Se3 shares an edge with 1 Y, and corners with 2 Y and 1 W.", "The formation energy is relative to hcp Y (ferromagnetic in r²SCAN, unlike the real metal; the moments lower that metal by about 40 meV per Y atom), bcc W, trigonal Se and O₂ molecules.", "The relaxed crystal is itself among the listed phases, one built by analogy with a form of Y₂MoSe₃O₁₂.", "No moments survive from a start with parallel spins.", "The band gap is indirect, from the zone-boundary point k = (0, 0.5, 0.5) to the zone-boundary point k = (0.5, 0.5, 0.5). The least direct gap lies at the zone-boundary point k = (0.5, 0.5, 0.5). Here k is in the reciprocal axes of the conventional cell."]}, "run_times": {"relaxation_and_ground_state": ["The learned potential PET-MAD, first guess at the structure, which DFT may not use (36 atoms): 27 s on 4 vCPUs (AMD EPYC).", "r²SCAN single point, 2 runs (36 atoms): 17 s (24 k-points, spin-polarised) and 29 s (90 k-points) on 16 vCPUs (AMD EPYC).", "r²SCAN single point (36 atoms, 12 k-points): 20 s on 4 vCPUs (AMD EPYC).", "r²SCAN relaxation (36 atoms, 24 k-points, 8 steps): 28 s on 16 vCPUs (AMD EPYC).", "r²SCAN single point with band energies, 3 runs (36 atoms, 24 k-points): from 11 s (bands at 15 k-points) to 29 s (bands at 107 k-points) on 16 vCPUs (AMD EPYC), summing to 68 s.", "r²SCAN+SOC single point with band energies (36 atoms, 12 k-points, bands at 13 k-points): 34 s on 16 vCPUs (AMD EPYC).", "Together these used 50 vCPU-minutes."]}}